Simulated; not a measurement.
{"material": "amorphous AlN", "defect": "interstitial Na", "method": "These results are calculated by density functional theory, in the hybrid HSE06 unless a key names another functional. The film is modelled by 6 periodic cells, with no surface, which were chosen from 12 for a low energy and a wide gap. First the learned potential PET-MAD-S 1.6 quenched them from the melt at about 100 K/ps, with springs to keep hot anions from pairing. r²SCAN then aged each by keeping whichever of over 100 local disturbances lowered it, and r²SCAN+rVV10 relaxed it to zero stress. Plain r²SCAN then relaxed its atoms once more. Each site is a random hollow of a cell. The film only relaxes about the defect, and isn't melted or annealed with it, so an impurity that was there during growth may be bonded otherwise. The search can move the defect by a bond or more, and to another place at each charge. Our plane-wave PAW DFT code relaxed each charge at fixed volume and spin, first in r²SCAN (500 eV) from distorted starts and from the neighbouring charges' structures, and then in HSE06 (450 eV) from the best of those, at the k-point (¼, ¼, ¼), with Γ too for the band edges. Spin–orbit coupling and zero-point motion are left out. Charged cells have Kumagai and Oba's correction, and vertical levels that of Gake et al., both in our own code, with the film's dielectric constants from perturbation theory in r²SCAN, at Γ in one to three of its cells.", "known_error": "In our tests, mostly on vacancies, H and main-group guests in oxides and nitrides, a site's thermodynamic level in HSE06 moved by 0.05 eV in VASP at the same structures (root mean square), by 0.2 in a cell four times as large, and by 0.2 with 60% more starts, which moved a mean of six sites by 0.1. Most hardly moved, and a few by 1 eV or more. Those starts moved HSE06's vertical levels by 0.4 eV, and formation energies in both HSE06 and r²SCAN by 0.2, apart from two sites in Si₃N₄. Where we compared them, HSE06's gaps of such cells lay from about 1.5 eV under measured ones (SiO₂ and AlN) to about 1 over (Nb₂O₅), so whether a level near an edge is in a real film's gap isn't settled.", "check_against_measurements": "We found no measured level of an identified defect in an amorphous nitride. In HSE06, eleven vertical levels in amorphous oxides were 0.9 eV from measured absorption, photoemission and detrapping energies (root mean square), which misses our bar of 0.6, though an absorption also has the attraction that these leave out. The error in a change was 1.2 eV, against 2.1 for predicting none. HSE06's thermodynamic levels in two silicate glasses failed against redox potentials in melts: under 80% of pairs were in order, and changes were worse than predicting none. A melt compensates each charge and these cells don't, and the errors follow the defect's charge, by about 1 eV for each unit.", "definitions": "A level is the Fermi level at which two relaxed charges are equal in energy, whatever barrier lies between them. A vertical level keeps the atoms of its first charge, and has no attraction between electron and hole. Each method's edges are its own highest filled and lowest empty levels of the same cell with nothing added. They can be tail states, and they and the film's own traps can lie on the miscoordinated atoms that a fast quench leaves. U is the level at which a charge gains an electron less that at which it loses one. It is given only at sites where every carrier is on or beside the defect, and the spin on the Na changes in both steps with no bond between anions made or broken, so its mean needn't be the difference of the mean levels. A carrier counts as spread if under about half of it lies in a sphere of 15 atoms' volume. So small a cell can't hold a shallow, hydrogen-like state. A state with no unpaired electron is spin-restricted. Each method has its own state of each charge, which is the lowest that it found, except that one with a spread carrier has to be 0.7 eV lower to count, and one with a carrier trapped elsewhere 0.5 eV. Charges that weren't tried can be lower, as the film itself can trap further carriers. A bond is any contact within 0.45 Å of the covalent radii's sum that no third atom bridges at over 80°. Formation energies have the Fermi level at the method's own valence edge, and exchange atoms with bcc Na. They leave out what the glass itself gained, where undoing the defect shows a gain. If the Na held all the change, its formal valence would be the charge. An atom's spin or share is that in its Voronoi cell.", "charges_tried": ["+1", "0"], "site": "1 of 6", "place_angstrom": [9.04, 9.54, 0.02], "the_host_cells_atoms_by_number_of_bonds_in_r2scan": {"Al": {"3": 3, "4": 49, "5": 2}, "N": {"3": 2, "4": 51, "5": 1}}, "structure_before_relaxing_made_from_the_r2scan_host": {"lattice_angstrom": [[10.972, -0.127, -0.09], [-0.129, 10.337, -0.141], [-0.092, -0.14, 10.443]], "positions_angstrom": {"Al1": [5.47, 5.63, 4.34], "Al2": [7.01, 1.34, 4.86], "Al3": [6.74, 2.03, 1.72], "Al4": [10.19, 6.32, 4.29], "Al5": [3.84, 8.6, 9.27], "Al6": [10.75, 4.83, 9.37], "Al7": [0.8, 8.57, 9.4], "Al8": [9.38, 4.44, 1.67], "Al9": [1.65, 6.93, 5.14], "Al10": [2.84, 5.23, 2.66], "Al11": [7.05, 6.81, 0.55], "Al12": [7.99, 4.62, 7.83], "Al13": [0.64, 9.15, 3.95], "Al14": [5.4, 4.92, 1.94], "Al15": [9.89, 7.21, 7.39], "Al16": [7.62, 1.52, 7.86], "Al17": [5.3, 0.27, 7.46], "Al18": [8.82, 9.22, 3.79], "Al19": [3.38, 9.88, 4.87], "Al20": [5.1, 5.78, 8.97], "Al21": [0.51, 3.76, 3.93], "Al22": [2.85, 6.71, 0.05], "Al23": [0.71, 2.56, 0.64], "Al24": [5.67, 0.58, 10.02], "Al25": [2.01, 1.23, 3.03], "Al26": [10.78, 9.93, 0.9], "Al27": [3.81, 2.55, 0.87], "Al28": [4.61, 7.52, 6.63], "Al29": [10.83, 4.55, 6.49], "Al30": [7.0, 8.49, 8.48], "Al31": [8.34, 4.03, 4.35], "Al32": [1.98, 2.13, 6.27], "Al33": [9.34, 7.15, -0.18], "Al34": [4.79, 7.89, 2.25], "Al35": [5.08, 0.34, 2.57], "Al36": [6.36, 3.67, 9.68], "Al37": [7.57, 9.3, 1.2], "Al38": [2.52, 3.76, 8.76], "Al39": [2.58, 9.75, 1.14], "Al40": [0.64, 7.19, 1.79], "Al41": [4.37, 2.76, 3.86], "Al42": [7.81, 6.54, 2.83], "Al43": [3.14, 4.66, 5.68], "Al44": [10.6, 0.41, 8.47], "Al45": [9.1, 2.41, 10.29], "Al46": [0.74, 9.64, 6.51], "Al47": [8.67, 9.6, 6.28], "Al48": [2.26, 6.15, 7.94], "Al49": [7.73, 6.75, 5.73], "Al50": [2.4, 0.83, 9.16], "Al51": [5.85, 8.85, 4.79], "Al52": [9.99, 1.54, 5.62], "Al53": [9.47, 1.6, 2.7], "Al54": [5.18, 3.38, 6.76], "N55": [8.71, 6.1, 1.23], "N56": [3.77, 8.3, 0.71], "N57": [3.51, 0.99, 1.84], "N58": [4.13, 0.13, 9.01], "N59": [1.88, 8.89, 5.3], "N60": [8.19, 7.98, 7.05], "N61": [5.94, 7.04, 5.39], "N62": [6.19, 1.79, 6.59], "N63": [10.28, 0.98, 10.23], "N64": [6.8, 0.02, 8.61], "N65": [6.06, 4.54, 7.99], "N66": [1.33, 0.89, 7.56], "N67": [0.32, 3.02, 5.7], "N68": [9.24, 0.91, 7.22], "N69": [8.5, 4.9, 6.07], "N70": [7.76, 8.08, 10.09], "N71": [6.0, 5.39, 0.2], "N72": [1.4, 10.07, 10.19], "N73": [8.68, 7.36, 4.2], "N74": [1.93, 4.93, 4.28], "N75": [0.96, 4.72, 8.14], "N76": [0.52, 7.38, 3.55], "N77": [1.17, 9.91, 2.4], "N78": [2.24, 7.64, 8.94], "N79": [10.5, 3.85, 0.26], "N80": [7.4, 9.87, 4.85], "N81": [2.93, 1.44, 4.68], "N82": [0.0, 6.48, 6.11], "N83": [4.41, 6.22, 2.89], "N84": [2.27, 2.5, 10.09], "N85": [6.92, 4.95, 3.31], "N86": [10.84, 8.04, 0.34], "N87": [8.68, 2.14, 4.41], "N88": [3.38, 5.31, 9.24], "N89": [8.44, 2.71, 1.56], "N90": [4.63, 9.35, 6.15], "N91": [3.94, 3.73, 2.26], "N92": [9.92, 4.64, 3.47], "N93": [5.26, 7.59, 8.43], "N94": [9.4, 5.9, 8.72], "N95": [4.79, 4.11, 5.09], "N96": [5.9, 1.79, 3.42], "N97": [3.23, 3.27, 7.09], "N98": [8.01, 3.02, 8.94], "N99": [3.1, 6.41, 6.32], "N100": [10.26, 9.9, 5.0], "N101": [9.12, 10.03, 2.12], "N102": [0.51, 2.34, 2.6], "N103": [4.54, 9.26, 3.49], "N104": [6.39, 0.22, 1.23], "N105": [1.79, 5.93, 1.28], "N106": [6.67, 7.82, 2.07], "N107": [5.6, 2.51, 0.18], "N108": [10.71, 8.84, 7.85], "Na109": [9.04, 9.54, 0.02]}}, "gap_in_hse06_ev": 3.72, "gap_in_r2scan_ev": 2.96, "levels": [{"charges": "+1/0", "above_valence_edge_in_hse06_ev": 3.14, "below_conduction_edge_in_hse06_ev": 0.58, "above_valence_edge_in_r2scan_ev": 2.46, "notes_on_hse06": ["Here a carrier lies mainly on the film's atoms beyond the defect's first neighbours at charge 0, in a trap that the film has anyway or that the defect made."]}], "states_in_hse06": [{"charge": "+1", "unpaired_electrons": 0, "lowest_of_the_charges_tried_at_fermi_levels": "below 3.14 eV", "formation_energy_in_r2scan_ev": -0.83, "correction_included_in_hse06_ev": 0.32, "bonds_of_the_added_Na": "N at 2.19, N at 2.20, N at 2.27, Al at 2.68, N at 2.81 Å", "unpaired_electrons_tried_in_either_method": [0], "starts": {"HSE06": 1, "r²SCAN": 7}, "largest_force_ev_per_angstrom": 0.009, "relaxed_positions_of_atoms_that_moved_over_0.15_angstrom": {"Al30": [6.89, 8.39, 8.43], "Al44": [10.74, 0.55, 8.39], "Na109": [8.73, 10.07, -0.92]}}, {"charge": "0", "unpaired_electrons": 1, "carriers": "some trapped elsewhere in the film", "lowest_of_the_charges_tried_at_fermi_levels": "above 3.14 eV", "formation_energy_in_r2scan_ev": 1.63, "bonds_of_the_added_Na": "N at 2.17, N at 2.21, N at 2.29, N at 2.73, N at 2.75 Å", "atoms_with_most_spin": [{"atom": "Al29", "spin": 0.3, "from_the_added_atom_angstrom": 6.1, "bonds": "N at 1.88, N at 1.93, N at 1.93 Å"}, {"atom": "Al6", "spin": 0.15, "from_the_added_atom_angstrom": 5.5, "bonds": "N at 1.79, N at 1.80, N at 1.84 Å"}], "unpaired_electrons_tried_in_either_method": [1], "starts": {"HSE06": 2, "r²SCAN": 13}, "largest_force_ev_per_angstrom": 0.028, "relaxed_positions_of_atoms_that_moved_over_0.15_angstrom": {"Al6": [10.6, 4.67, 9.15], "Al29": [10.89, 4.42, 6.58], "Al30": [6.89, 8.39, 8.43], "Al44": [10.75, 0.56, 8.38], "N69": [8.23, 4.98, 5.96], "Na109": [8.79, 10.01, -1.0]}}]}